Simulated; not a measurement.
{"formula": "CdBr2", "space_group": "R-3m", "property": "refractive index and optical absorption", "method": {"name": "r²SCAN+rVV10 by independent particles, moved to HSE06's gap, without excitons, local fields, phonons or spin–orbit coupling", "program": "dft", "known_error": "In our tests on 54 crystals with direct gaps over 1.2 eV, it missed the refractive index measured below the gap by 3% on average, while Abbe numbers were about a quarter too high, and absorption near the edge was often only half the measured."}, "notes": ["Local fields would lower the index and the absorption most for light polarised perpendicular to its layers. In our tests on four layered semiconductors, that index less the one within the layers was 0.2 to 0.6 too high, so a large birefringence may be half the real one, and a small one many times too small or of the wrong sign.", "The onsets rest on HSE06's gap, which is too narrow in such halides, and leave out excitons, which lower a real edge and so take back part of that error. In our tests on five, that gap lay from 1.5 eV under the measured edge of absorption to 0.3 above it.", "The remaining notes are on the crystal's structure and ground state.", "The gap of a halide in r²SCAN+rVV10 is typically 25 to 35% too narrow, by our tests."], "caution": "Some of these results are doubtful; see the notes after them.", "values": {"refractive_index_at_long_wavelengths": 1.99, "electronic_permittivity": 3.97, "refractive_index_at_589_nm": 2.05, "refractive_index_at_589_nm_by_polarisation": {"across c": 2.06, "along c": 2.02}, "birefringence_at_long_wavelengths": 0.031, "birefringence_at_589_nm": 0.033, "abbe_number": 26, "onset_of_direct_absorption_at_1_per_μm_eV": 4.27, "onset_above_band_gap_eV": 0.25, "onset_of_direct_absorption_at_10_per_μm_eV": 4.95, "direct_absorption_at_589_nm_per_μm": 0, "efficiency_of_an_ideal_solar_cell_0.5_μm_thick_by_direct_absorption_percent": 0.0}, "measured": ["Measured: refractive index 2.027 (at 589 nm, middle principal value).", "Measured: refractive index 1.866 (at 589 nm, least principal value)."], "structure": {"cell": {"a": 3.981, "c": 18.869}, "sites": [["Cd", "3a", 0, 0, 0], ["Br", "6c", 0, 0, 0.2503]], "relaxed_in": "r²SCAN+rVV10", "starting_structure": "a calculated one from the Materials Project"}, "ground_state": {"method": "r²SCAN+rVV10", "program": "dft", "energy_above_hull_meV_per_atom": 0, "magnetic_order": "none"}, "notes_on_the_results": {"notes": ["Every transition is moved up by 0.63 eV, which makes the least direct gap 4.20 eV, as in HSE06. The band gap in HSE06 is 4.02 eV, and without phonons nothing is absorbed between the two.", "The transition across r²SCAN+rVV10's least direct gap, at Γ, is allowed: its Kane energy 2|p|²/m is 3.41 eV, as a mean over polarisations (0.00 across c and 10 along c). That is summed over the 3 transitions within about 0.03 eV of the lowest.", "Some polarisation reaches 1 per μm at 4.21 eV, and at 4.47 eV all of them do, a spread of 0.26 eV. By axis, it is first reached at 4.47 eV across c and 4.21 eV along c.", "Up to 11 eV, the mean ε₂, smoothed, has peaks of 6.7 at 6.5 eV, 7.1 at 8.0 eV and 5.6 at 10.1 eV.", "Spin–orbit coupling, which is left out, narrows the least direct gap by 0.17 eV, and may move the onsets by as much."]}, "run_times": {"this_property": ["HSE06 single point with band energies (3 atoms, 64 k-points, bands at 4 k-points): 7 s on 16 vCPUs (AMD EPYC).", "r²SCAN+rVV10 single point with independent-particle optics, 2 runs (3 atoms, 196 k-points): 7 s (1 k-point for the optics, 9 empty bands) and 28 s (17 empty bands) on 4 vCPUs (AMD EPYC).", "Together these used 4.2 vCPU-minutes."]}}